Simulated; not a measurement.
{"formula": "KFe(HPO3)2", "space_group": "P6_3mc", "property": "piezoelectric response", "method": {"name": "r²SCAN+U (U = 2.5 eV on Fe), from the Berry phases and stresses of strained cells, the Born charges and the vibrations at Γ, at 0 K, with those charges from Berry phases, and with the electronic permittivity in HSE06, in its magnetic order and averaged over that order's domains", "program": "dft", "known_error": "In our tests of r²SCAN on three crystals like wurtzite, d₃₃ was 2 to 20% from the measured one, and a soft crystal's coefficients, or those whose electrons' and atoms' parts largely cancel, can be much further off; none of those tests was on a magnet."}, "notes": ["Perturbation theory here doesn't take r²SCAN with spin, so the electronic permittivity, on which k² and g rest in part, is HSE06's. In our tests HSE06's electronic permittivity was 5% below the measured one in MnO, and 7 to 25% below PBEsol+U's in four oxides. The H nuclei's zero-point motion is left out, and can change the response greatly where a hydrogen bond is short or a group of atoms turns easily.", "The coefficients are the independent ones of one structural domain, in Voigt's notation, with x along a and y in the plane of a and b. e is for a held strain, and d for a free crystal. Both change sign in the inverted crystal.", "The remaining notes are on the crystal's structure and ground state.", "In our tests on oxides, the gap in r²SCAN with a U missed measured ones by 0.5 eV on average, and was about as often too wide as too narrow.", "r²SCAN+U can choose the wrong magnetic order, or give one to a crystal that really has none."], "values": {"largest_longitudinal_e_C_per_m2": 0.37, "largest_longitudinal_d_pC_per_N": 8.8, "largest_shear_d_pC_per_N": 15.9, "size_of_hydrostatic_d_pC_per_N": 7.4, "largest_longitudinal_g_mV_m_per_N": 160, "largest_thickness_coupling_k2_percent": 5.6, "largest_shear_thickness_coupling_k2_percent": 4.4, "largest_clamped_film_e31f_C_per_m2": 0.13, "largest_harvesting_figure_GPa": 0.28, "e_C_per_m2": {"e15": 0.23, "e31": 0.06, "e33": 0.37}, "d_pC_per_N": {"d15": 15.9, "d31": -0.5, "d33": 8.4}, "elastic_constants_GPa": {"C11": 179, "C12": 61.4, "C13": 22.9, "C33": 47.0, "C44": 14.7}}, "structure": {"cell": {"a": 5.342, "c": 12.21}, "sites": [["K", "2b", "1/3", "2/3", 0], ["Fe", "2b", "1/3", "2/3", 0.296], ["H", "2a", 0, 0, 0.2399], ["H", "2b", "1/3", "2/3", 0.5515], ["P", "2a", 0, 0, 0.3537], ["P", "2b", "1/3", "2/3", 0.6657], ["O", "6c", 0.1572, 0.8428, 0.3937], ["O", "6c", 0.4921, 0.5079, 0.6987]], "relaxed_in": "r²SCAN+U (U = 2.5 eV on Fe)", "starting_structure": "a calculated one from the Materials Cloud three-dimensional crystals database, as copied in the data set Massive Atomic Diversity"}, "ground_state": {"method": "r²SCAN+U", "program": "dft", "energy_above_hull_meV_per_atom": 34, "magnetic_order": "antiferromagnetic"}, "notes_on_the_results": {"notes": ["The longitudinal e is largest in size along c, at +0.37 C/m². Of that, +0.02 comes from the electrons with the atoms held, and +0.35 from the atoms' shifts.", "A plate's most nearly longitudinal thickness vibration has a coupling k² of up to 5.6%, with the plate's normal along c. Along it, the static permittivity with the cell held is 5.6, and the stiffness against stretching is 47 GPa. A shear thickness vibration's k² is up to 4.4%, with the normal along any direction normal to c. Its motion is along (x, y, z) = (0.00, 0.00, 1.00) if the normal lies along x, with an e of 0.23 C/m² in size and a stiffness at zero field of 14.7 GPa. The static permittivity along that normal is 9.0.", "In a film that its substrate holds in the plane, the transverse coefficient e₃₁,f, which is the charge on its faces for a stretch in the plane, is up to 0.13 C/m² in size, with the film's normal along any direction 41° from c. With that normal, e₃₁,f is −0.13 C/m² for a stretch along (x, y, z) = (0.75, 0.00, −0.66) if the normal lies between x and z, against −0.10 for one across that. Of the −0.13, +0.14 comes from the electrons with the atoms held, and −0.27 from the atoms' shifts, to which the vibration at 1033 cm⁻¹ (52% O, 30% P and 18% H, by kinetic energy) gives −0.26. The harvesting figure e₃₁,f²/ε is up to 0.28 GPa, with the normal along any direction 22° from c, where the film's relative permittivity is 6.4.", "In size, the largest longitudinal d is 8.8 pC/N, along any direction 31° from c. The largest voltage coefficient g of a plate with electrodes on its faces, which is d over the free crystal's permittivity, both along its normal, is 160 mV m/N, along c. The largest shear coefficient of any cut is 15.9 pC/N in size, with the field along any direction normal to c, and the shear in a plane that contains the field. The hydrostatic coefficient, which is the polarisation that an equal pressure on all sides gives, is 7.4 pC/N in size. For a field along the polar axis, in whichever sense gives the larger result, the least of the three principal strain coefficients is −0.5 pC/N. That is no further from zero than its error of 0.8 pC/N, so its sign isn't settled.", "A comparison in PBEsol, with a U of 3.5 eV on Fe, on the crystal relaxed again, gave no result. The lowest vibration at Γ has a frequency of 29i cm⁻¹, which is within its error of zero, so the calculation can't tell whether the crystal would distort. That vibration's kinetic energy is 100% O. That relaxation, and any run in PBEsol with phonons or Berry phases, count in this record's times, but not in its values."]}, "run_times": {"this_property": ["r²SCAN+U finite-difference Γ-point phonons with their ground state (48 atoms, 45 k-points, spin-polarised): 61 min on 16 vCPUs (Intel Xeon).", "r²SCAN+U single point with Berry-phase polarisation, 52 runs (48 atoms, spin-polarised): from 28 s (30 k-points) to 3.5 min (72 k-points) on 16 vCPUs, summing to 91 min.", "HSE06 single point (48 atoms, 8 k-points, spin-polarised): 59 s on 16 vCPUs (Intel Xeon).", "HSE06 DFPT permittivity and Born charges with their ground state (48 atoms, 8 k-points, further k-points of its own for the field's response, spin-polarised): 15 min on 32 vCPUs (Intel Xeon).", "PBEsol+U single point (48 atoms, 16 k-points, spin-polarised): 40 s on 4 vCPUs (AMD EPYC).", "PBEsol+U single point (48 atoms, 60 k-points, spin-polarised): 39 s on 16 vCPUs (AMD EPYC).", "PBEsol+U relaxation (48 atoms, 16 k-points, spin-polarised, 5 steps): 24 s on 16 vCPUs (AMD EPYC).", "PBEsol+U single point with band energies, 2 runs (48 atoms, 60 k-points, spin-polarised): 36 s (bands at 4 k-points) and 75 s (bands at 42 k-points) on 16 vCPUs (AMD EPYC).", "PBEsol+U DFPT Γ-point phonons, permittivity and Born charges with their ground state (48 atoms, 45 k-points, further k-points of its own for the field's response, spin-polarised): 48 min on 16 vCPUs (Intel Xeon).", "Together these used 62 vCPU-hours."]}}